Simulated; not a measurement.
{"formula": "Ag5I4Cl", "space_group": "R3m", "property": "refractive index and optical absorption", "method": {"name": "r²SCAN+rVV10 by independent particles, moved to HSE06's gap, without excitons, local fields, phonons or spin–orbit coupling", "program": "dft", "known_error": "In our tests on 54 crystals with direct gaps over 1.2 eV, it missed the refractive index measured below the gap by 3% on average, while Abbe numbers were about a quarter too high, and absorption near the edge was often only half the measured."}, "notes": ["If p, d or f levels of I form a band edge, spin–orbit coupling mixes them, which can shrink the spread between polarisations.", "The onsets share the error of HSE06's gap. In our tests on 80 compounds of Cu or Ag, HSE06 missed the measured gap by 0.35 eV on average, and was usually too narrow.", "The remaining notes are on the crystal's structure and ground state.", "r²SCAN+rVV10 puts Cu's and Ag's filled d levels too high, so such a compound's gap is typically 1 to 2 eV too narrow, and can close.", "With spin–orbit coupling a gap in r²SCAN+rVV10 is usually too narrow, so it needn't be nearer the real one than the gap without."], "caution": "Some of these results are doubtful; see the notes after them.", "structure": {"cell": {"a": 4.538, "c": 55.105}, "sites": [["Ag", "3a", 0, 0, 0], ["Ag", "3a", 0, 0, 0.1942], ["Ag", "3a", 0, 0, 0.402], ["Ag", "3a", 0, 0, 0.5971], ["Ag", "3a", 0, 0, 0.7907], ["I", "3a", 0, 0, 0.051], ["I", "3a", 0, 0, 0.2451], ["I", "3a", 0, 0, 0.6481], ["I", "3a", 0, 0, 0.8422], ["Cl", "3a", 0, 0, 0.4487]], "relaxed_in": "r²SCAN+rVV10", "starting_structure": "a calculated one from the Alexandria database"}, "values": {"refractive_index_at_long_wavelengths": 2.11, "electronic_permittivity": 4.47, "refractive_index_at_589_nm": 2.25, "refractive_index_at_589_nm_by_polarisation": {"across c": 2.25, "along c": 2.26}, "birefringence_at_long_wavelengths": 0.014, "birefringence_at_589_nm": 0.013, "abbe_number": null, "onset_of_direct_absorption_at_1_per_μm_eV": 2.27, "onset_above_band_gap_eV": 0.07, "onset_of_direct_absorption_at_10_per_μm_eV": 3.99, "direct_absorption_at_589_nm_per_μm": 0, "efficiency_of_an_ideal_solar_cell_0.5_μm_thick_by_direct_absorption_percent": 16.0}, "ground_state": {"method": "r²SCAN+rVV10", "program": "dft", "energy_above_hull_meV_per_atom": 45, "magnetic_order": "none"}, "notes_on_the_results": {"notes": ["Every transition is moved up by 0.79 eV, which makes the least direct gap 2.21 eV, as in HSE06. That is also its band gap.", "The transition across r²SCAN+rVV10's least direct gap, at Γ, is allowed: its Kane energy 2|p|²/m is 1.76 eV, as a mean over polarisations (2.6 across c and 0.00 along c). That is summed over the 2 transitions within about 0.03 eV of the lowest.", "Some polarisation reaches 1 per μm at 2.24 eV, and at 2.42 eV all of them do, a spread of 0.18 eV. By axis, it is first reached at 2.24 eV across c and 2.42 eV along c.", "Up to 9 eV, the mean ε₂, smoothed by 0.1 eV, has peaks of 6.9 at 6.7 eV and 6.8 at 8.3 eV.", "The mean index rises by 0.1091 from 656 to 486 nm, for an Abbe number of 11.5, which doesn't count, since the crystal absorbs at or near those wavelengths.", "Sunlight (AM1.5G) offers 10.5 mA/cm² above the band gap of 2.21 eV, of which a film 500 nm thick on a mirror, with no reflection at its front, absorbs 9.1. With only the radiative loss of a perfect absorber with that gap, a film's efficiency would be 16.0%.", "Spin–orbit coupling, which is left out, narrows the least direct gap by 0.27 eV, and may move the onsets by as much. The absorption at 589 nm could then be much stronger."]}, "run_times": {"this_property": ["HSE06 single point with band energies (10 atoms, 64 k-points, bands at 1 k-point): 40 s on 16 vCPUs (Intel Xeon 6975P-C).", "r²SCAN+rVV10 single point with independent-particle optics (10 atoms, 64 k-points, 142 bands, k·p interpolation between the k-points): 85 s on 4 vCPUs (Intel Xeon).", "r²SCAN+rVV10 single point with independent-particle optics (10 atoms, 64 k-points, 1 k-point for the optics, 17 empty bands): 55 s on 4 vCPUs (Intel Xeon).", "Together these used 20 vCPU-minutes."]}}